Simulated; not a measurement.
{"formula": "CrSnSbO6", "space_group": "P-31c", "property": "effective masses", "method": {"name": "r²SCAN+U without spin–orbit coupling or phonons, as the bare bands' conductivity masses, averaged over each edge's carriers at 300 K", "program": "The DFT code and BoltzTraP2 26.3.1"}, "notes": ["A carrier's mass is the harmonic mean over directions.", "The distance to the next band is the least at one k-point, among the states within 0.1 eV of the edge.", "The masses are averaged over magnetic domains.", "The moments are held in their order, which a real crystal may have lost at 300 K. Another order, even of nearly the same energy, can halve or double a heavy mass.", "These masses can depend strongly on the U, and with the same U two codes differed by a quarter in one of our tests. Real carriers in such a crystal may hop as small polarons, which are left out.", "The remaining notes are on the crystal's structure and ground state.", "In our tests on oxides, the gap in r²SCAN with a U missed measured ones by 0.5 eV on average, and was about as often too wide as too narrow.", "r²SCAN+U can choose the wrong magnetic order, or give one to a crystal that really has none."], "caution": "Some of these results are doubtful; see the notes after them.", "structure": {"cell": {"a": 5.083, "c": 8.888}, "sites": [["Cr", "2c", "1/3", "2/3", 0.25], ["Sn", "2b", 0, 0, 0], ["Sb", "2d", "2/3", "1/3", 0.25], ["O", "12i", 0, 0.3425, 0.6302]], "relaxed_in": "r²SCAN+U (U = 1 eV on Cr)", "starting_structure": "a calculated one from the Alexandria database"}, "values": {"electron_mass_mₑ": 0.33, "electron_density_of_states_mass_mₑ": 0.32, "effective_density_of_conduction_states_at_300_K_per_cm3": 4.6e+18, "distance_to_the_next_conduction_band_of_its_spin_eV": 1.46, "hole_mass_mₑ": 4.1, "hole_masses_by_direction_mₑ": {"in the ab plane": 4.1, "along c": 3.9}, "hole_density_of_states_mass_mₑ": 5.2, "effective_density_of_valence_states_at_300_K_per_cm3": 3e+20, "distance_to_the_next_valence_band_of_its_spin_eV": 0.02}, "ground_state": {"method": "r²SCAN+U", "program": "dft", "energy_above_hull_meV_per_atom": 56, "magnetic_order": "antiferromagnetic"}, "notes_on_the_results": {"notes": ["The gap of these bands, 1.70 eV, is well under HSE06's, 2.87, but HSE06 can overstate the gaps of such compounds, so either may be the nearer.", "The magnetic cell is twice as large as the crystal's primitive cell. That folds the bands, so the next band can be the same one, brought from another wavevector.", "The remaining notes are on the crystal's structure and ground state.", "The crystal lies 56 meV per atom above another structure of this formula, one from the Materials Project in space group P4_2nm."], "on_the_method": {"known_error": "We have no test on magnets or on bands as narrow as its holes', whose masses depend strongly on the functional and the U, and whose real carriers often hop as small polarons."}}, "run_times": {"this_property": ["r²SCAN+U single point with band energies, 6 runs (36 atoms, 160 k-points, spin-polarised): from 57 s (bands at 51 k-points) to 2.8 min (bands at 320 k-points) on 16 vCPUs (AMD EPYC), summing to 11 min.", "BoltzTraP2, band interpolation and Boltzmann transport (36 atoms, 12 bands, 419 irreducible k-points): 21 s on 4 vCPUs (AMD EPYC).", "Together these used 3.0 vCPU-hours."]}}